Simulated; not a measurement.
{"formula": "Mn(SO2)2(AsF6)2", "space_group": "Fdd2", "property": "magnetocrystalline anisotropy and orbital moments", "method": {"name": "r²SCAN with spin–orbit coupling, in the projected form, by second variation, without the spins' canting", "program": "dft", "known_error": "On insulators with first-row d³ or high-spin d⁵ ions in our tests, it missed the measured anisotropy by up to 0.35 meV per magnetic atom. On eight of those in the DFT code, second variation missed by up to 0.13 meV, which was half of that crystal's measured value, and gave the wrong sign for one with a tiny anisotropy. r²SCAN has no unique form for spins that can tilt. On 60 random magnets with small cells, in the DFT code but with older PAW data and coarser k-meshes, the spin–orbit part in its multicollinear form, which we trust less, differed from the projected form's by a median of 21%, and had the other sign for 6."}, "notes": ["These values belong to the calculated collinear order, which may well not be the real one, and another order would have others.", "In the calculated order, spins are opposed in all of the Mn–Mn pairs at 6.31 Å and in none at 8.79 Å. The real crystal's pattern can be another.", "Spin–orbit coupling is added to the collinear state by second variation. In r²SCAN the spin moments within atomic spheres are Mn ±4.27 μB. This calculation leaves out the U, so its moments and gap differ from the ground state's. Without spin–orbit coupling, and on a rough k-mesh, the gap is about 2.5 eV.", "The anisotropy is for 0 K, and includes the dipolar energy.", "The remaining notes are on the crystal's structure and ground state.", "In our tests on five chlorides and bromides, the gap in r²SCAN with a U was up to 1.5 eV too narrow. We have tested no fluoride, whose gap may be several eV too narrow.", "r²SCAN+U can choose the wrong magnetic order, or give one to a crystal that really has none."], "caution": "Some of these results are doubtful; see the notes after them.", "structure": {"cell": {"a": 15.06, "b": 18.086, "c": 9.063}, "sites": [["Mn", "8a", 0, 0, 0.0061], ["As", "16b", 0.0893, 0.1927, 0.946], ["S", "16b", 0.0943, 0.1536, 0.4628], ["O", "16b", 0.0649, 0.1054, 0.3477], ["O", "16b", 0.0871, 0.4571, 0.6728], ["F", "16b", 0.0033, 0.2031, 0.0699], ["F", "16b", 0.0168, 0.1834, 0.802], ["F", "16b", 0.0708, 0.4278, 0.0846], ["F", "16b", 0.0838, 0.0951, 0.9812], ["F", "16b", 0.0854, 0.4486, 0.3491], ["F", "16b", 0.0964, 0.2873, 0.9234]], "relaxed_in": "r²SCAN+U (U = 1.7 eV on Mn)", "starting_structure": "a measured one from the Crystallography Open Database"}, "values": {"anisotropy_constant_MJ_per_m3": 0.0049, "anisotropy_energy_meV_per_magnetic_atom": 0.0094, "easy_axis": "a", "hard_axis": "b", "direction_is_clear_of_the_known_error": false}, "ground_state": {"method": "r²SCAN+U", "program": "dft", "energy_above_hull_meV_per_atom": 27, "magnetic_order": "antiferromagnetic"}, "notes_on_the_results": {"notes": ["The easiest direction comes out as a. Spins along c cost 0.0094 meV per magnetic atom more, and along b, the hardest, 0.0208. The barrier between the first two is K = 0.0049 MJ/m³. K is less than semilocal functionals usually miss by in an insulator, so which direction is easier isn't settled.", "In meV per magnetic atom, the energy along c less that along a is made of +0.0109 from spin–orbit coupling in second variation and −0.0015 from the dipolar fields between the atoms (without a sample's shape). Half the change in each element's spin–orbit energy is Mn +0.0049, As +0.0005, S +0.0068, O +0.0012, F −0.0024. That splits what two elements cause together equally between them, and would add up to the first part if second order were exact.", "Orbital moments projected on orthogonalised (Löwdin) atomic orbitals are all under 0.002 μB.", "The dipolar part is summed over the spin density of the run without spin–orbit coupling. It leaves out each atom's field on itself, taking an atom to be all the points that lie nearest to it. With touching spheres as the atoms, it would be −0.0046 meV per magnetic atom, in place of −0.0015.", "In its projected form, r²SCAN sees the spin density only along the direction that is being tested, so a tilt of the spins away from that direction has no exchange field. Symmetry lets the spins cant when they lie along some of these directions. The projected form leaves out the energy of that canting, which can exceed the whole anisotropy, and reverse its sign. Second variation in the multicollinear form, which includes canting but can also give an ion a false anisotropy, above all one of spin ½, would make the whole energy along c less that along a +0.0129 meV per magnetic atom, in place of +0.0094.", "The finest k-mesh has 216 points, with a smearing of 0.05 eV. The directions are compared by their free energies at that smearing. The PAW data and the cutoff, of 627 eV, are the defaults of the DFT code."]}, "run_times": {"this_property": ["r²SCAN single point (42 atoms, 3×3×3 k-mesh, spin-polarised): 86 s on 8 vCPUs (Intel Xeon).", "NumPy and SciPy, dipolar sum over the spin density: 73 s on 8 vCPUs (Intel Xeon).", "r²SCAN single point with force-theorem magnetic anisotropy, continued from the converged state, 2 runs (42 atoms, 3×3×3 k-mesh, 6×6×6 k-mesh for the non-self-consistent bands, spin-polarised): 11 to 14 min each on 8 vCPUs (Intel Xeon).", "Together these used 3.7 vCPU-hours."]}}